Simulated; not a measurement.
{"formula": "C14H18O2", "space_group": "P-1", "property": "band gap under pressure", "method": {"name": "r²SCAN+rVV10, from cells of slightly less and more volume with the shape and atoms relaxed, at 0 K", "program": "dft", "known_error": "In our tests of r²SCAN on nine mostly stiff crystals without moments, the gap's dE/d ln V was on average 1.0 eV from the measured one and its dE/dP 7 meV per GPa, though a soft crystal's error per GPa can be many times that."}, "notes": ["Its molecules, chains or layers are only weakly bound to one another, so the modulus, and any slope per GPa, is rough.", "The remaining notes are on the crystal's structure and ground state.", "In a crystal of molecules, the gap in r²SCAN+rVV10 was typically 35 to 45% narrower than by G₀W₀ in our tests."], "values": {"gap_slope_with_pressure_meV_per_GPa": -110, "gap_slope_with_log_volume_eV": 1.33, "least_direct_gap_slope_with_log_volume_eV": 1.36, "hydrostatic_bulk_modulus_GPa": 12.1}, "structure": {"cell": {"a": 6.433, "b": 8.248, "c": 11.695, "alpha": 101.41, "beta": 97.14, "gamma": 111.36}, "sites": [["C", "2i", 0.0053, 0.3135, 0.2222], ["C", "2i", 0.0155, 0.2473, 0.9758], ["C", "2i", 0.1204, 0.1966, 0.2548], ["C", "2i", 0.1639, 0.8409, 0.5133], ["C", "2i", 0.18, 0.8393, 0.9941], ["C", "2i", 0.17, 0.4686, 0.1818], ["C", "2i", 0.2184, 0.7952, 0.8704], ["C", "2i", 0.2177, 0.3981, 0.0603], ["C", "2i", 0.2419, 0.7927, 0.4003], ["C", "2i", 0.3475, 0.2573, 0.2933], ["C", "2i", 0.3511, 0.6582, 0.3977], ["C", "2i", 0.3944, 0.5745, 0.2775], ["C", "2i", 0.4303, 0.2802, 0.7649], ["C", "2i", 0.4996, 0.4447, 0.309], ["H", "2i", 0.0114, 0.2578, 0.4988], ["H", "2i", 0.0155, 0.0569, 0.2495], ["H", "2i", 0.0417, 0.6285, 0.6972], ["H", "2i", 0.0309, 0.2084, 0.8841], ["H", "2i", 0.088, 0.5615, 0.1709], ["H", "2i", 0.1616, 0.9746, 0.5264], ["H", "2i", 0.2518, 0.5554, 0.439], ["H", "2i", 0.2667, 0.8318, 0.5913], ["H", "2i", 0.3191, 0.9461, 0.0619], ["H", "2i", 0.279, 0.5101, 0.0189], ["H", "2i", 0.3122, 0.9193, 0.8459], ["H", "2i", 0.3283, 0.7199, 0.8664], ["H", "2i", 0.2751, 0.206, 0.6953], ["H", "2i", 0.3587, 0.3531, 0.0718], ["H", "2i", 0.3809, 0.3408, 0.8428], ["H", "2i", 0.4237, 0.1675, 0.3165], ["H", "2i", 0.5158, 0.7297, 0.4623], ["H", "2i", 0.4975, 0.8127, 0.2118], ["O", "2i", 0.2165, 0.8591, 0.3183], ["O", "2i", 0.2951, 0.4997, 0.6477]], "relaxed_in": "r²SCAN+rVV10", "starting_structure": "a measured one from the Crystallography Open Database"}, "ground_state": {"method": "r²SCAN+rVV10", "program": "dft", "energy_above_hull_meV_per_atom": 159, "band_gap_eV": 2.99, "magnetic_order": "none"}, "notes_on_the_results": {"notes": ["With 2% less and more volume (steps of 0.02 in ln V), and the shape and atoms relaxed, the pressure changes by +0.27 and −0.22 GPa, which is a bulk modulus of 12.1 GPa. Each 1% of volume changes a by 0.34%, b by 0.23% and c by 0.42%, and the angles too.", "The r²SCAN+rVV10 gap changes by −26 meV when squeezed and by +27 meV when stretched, so dE/d ln V is 1.33 eV and dE/dP is −109.6 meV per GPa.", "The least direct gap changes by −27 meV when squeezed and by +27 meV when stretched, so its dE/d ln V is 1.36 eV and its dE/dP is −112.2 meV per GPa.", "The remaining notes are on the crystal's structure and ground state.", "Its volume ends 9% smaller than in the measured structure from which it began. The calculation leaves out thermal and zero-point expansion."]}, "run_times": {"this_property": ["r²SCAN+rVV10 relaxation in a fixed cell, 11 runs (68 atoms, 80 k-points): from 14 s (1 step) to 2.0 min (10 steps) on 16 vCPUs, summing to 10 min.", "r²SCAN+rVV10 single point with band energies, 3 runs (68 atoms, 24 k-points, bands at 36 k-points): 7 to 18 s each on 16 vCPUs, summing to 33 s.", "Together these used 2.9 vCPU-hours."]}}